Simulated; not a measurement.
{"formula": "ThZnPN", "space_group": "R-3m", "property": "effective masses", "method": {"name": "r²SCAN without spin–orbit coupling or phonons, as the bare bands' conductivity masses, averaged over each edge's carriers at 300 K", "program": "The DFT code and BoltzTraP2 26.3.1", "known_error": "We have no test on the bands of thorium, whose masses depend strongly on the functional."}, "notes": ["A carrier's mass is the harmonic mean over directions.", "The distance to the next band is the least at one k-point, among the states within 0.1 eV of the edge.", "Spin–orbit coupling splits a degenerate valence top, and can make the holes' density-of-states mass lighter.", "In reality an actinide's 5f bands are much changed by spin–orbit coupling and by correlation, which are left out, so the figures for any edge that is made of them are only a rough guide.", "Coordinates of k are in the reciprocal axes of the conventional cell.", "The remaining notes are on the crystal's structure and ground state.", "The gap in r²SCAN is typically 20 to 30% too narrow, by our tests."], "structure": {"cell": {"a": 4.008, "c": 31.432}, "sites": [["Th", "6c", 0, 0, 0.1199], ["Zn", "6c", 0, 0, 0.3039], ["P", "6c", 0, 0, 0.3846], ["N", "6c", 0, 0, 0.1954]], "relaxed_in": "r²SCAN", "starting_structure": "a calculated one from the Alexandria database"}, "values": {"electron_mass_mₑ": 0.69, "electron_masses_by_direction_mₑ": {"in the ab plane": 0.76, "along c": 0.59}, "electron_density_of_states_mass_mₑ": 0.66, "effective_density_of_conduction_states_at_300_K_per_cm3": 1.3e+19, "conduction_bottom_at": "Γ", "distance_to_the_next_conduction_band_eV": 0.17, "hole_mass_mₑ": 0.62, "hole_masses_by_direction_mₑ": {"in the ab plane": 0.45, "along c": 2.4}, "hole_density_of_states_mass_mₑ": 1.4, "effective_density_of_valence_states_at_300_K_per_cm3": 4.1e+19, "valence_top_at": "zone-boundary point k = (0, 0, 1.5)", "distance_to_the_next_valence_band_eV": 0.0}, "ground_state": {"method": "r²SCAN", "program": "dft", "energy_above_hull_meV_per_atom": 0, "magnetic_order": "none"}, "notes_on_the_results": {"notes": ["Two bands meet at the valence top, to within 5 meV."]}, "run_times": {"this_property": ["r²SCAN single point with band energies, 5 runs (8 atoms, 100 k-points): from 6 s (bands at 1 k-point) to 18 s (bands at 193 k-points) on 4 vCPUs, summing to 59 s.", "r²SCAN single point with band energies, 2 runs (8 atoms, 100 k-points, bands at 320 k-points): 5 to 6 s each on 16 vCPUs (AMD EPYC).", "BoltzTraP2, band interpolation and Boltzmann transport (8 atoms, 5 bands, 509 irreducible k-points): 24 s on 4 vCPUs (Intel Xeon).", "Together these used 8.5 vCPU-minutes."]}}